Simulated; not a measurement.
{"formula": "NiMoO4", "space_group": "Cmcm", "property": "electronic permittivity and Born charges", "method": {"name": "HSE06 perturbation theory, with the ions held, on the structure from r²SCAN+U (U = 2.4 eV on Ni and 2.7 eV on Mo), in its magnetic order", "program": "dft", "known_error": "In our tests of HSE06 on 15 magnetic insulators, beside four in which it gave no value or didn't finish, the electronic permittivity was typically 6% from the measured one, and no crystal's mean error was much over 10%, except in two compounds of Eu, whose values were 20 and 51% too high."}, "notes": ["The indices and the reflectance, at normal incidence, hold well below the gap and above the vibrations, and the polarisability is by Clausius and Mossotti's relation. A single permittivity is a mean over directions, and the single index and the reflectance follow from the mean electronic permittivity. The principal indices are listed lowest first, and the birefringence is their spread.", "Tensors have x along a and y in the plane of a and b, and a Born tensor is that of the atom at its site's listed position, with a row for each direction of the field. An element's sites are numbered in the structure's order.", "The structure's stability wasn't tested in HSE06.", "The remaining notes are on the crystal's structure and ground state.", "In our tests on oxides of divalent Mn or Ni, the gap in r²SCAN with a U was mostly too narrow, by up to 1.8 eV.", "r²SCAN+U can choose the wrong magnetic order, or give one to a crystal that really has none."], "structure": {"cell": {"a": 5.697, "b": 8.578, "c": 6.228}, "sites": [["Ni", "4a", 0, 0, 0], ["Mo", "4c", 0, 0.3547, 0.25], ["O", "8f", 0, 0.2356, 0.0249], ["O", "8g", 0.2414, 0.9777, 0.25]], "relaxed_in": "r²SCAN+U (U = 2.4 eV on Ni and 2.7 eV on Mo)", "starting_structure": "a calculated one from the Open Quantum Materials Database"}, "values": {"electronic_permittivity": 3.88, "refractive_index": 1.97, "principal_refractive_indices": [1.91, 1.987, 2.009], "birefringence": 0.099, "reflectance_below_the_gap": 0.107, "electronic_polarisability_Å3_per_formula_unit": 8.89, "electronic_permittivity_tensor": [[4.04, 0, 0], [0, 3.95, 0], [0, 0, 3.65]], "born_charges_e": [{"site": "Ni", "mean": 2.44, "tensor": [[2.68, 0, 0], [0, 2.45, -0.88], [0, 0.56, 2.19]]}, {"site": "Mo", "mean": 4.4, "tensor": [[4.71, 0, 0], [0, 4.49, 0], [0, 0, 4.01]]}, {"site": "O1", "mean": -1.48, "tensor": [[-0.67, 0, 0], [0, -1.88, -0.99], [0, -1.26, -1.88]]}, {"site": "O2", "mean": -1.94, "tensor": [[-3.02, 1.3, 0], [1.34, -1.59, 0], [0, 0, -1.21]]}]}, "ground_state": {"method": "r²SCAN+U", "program": "dft", "energy_above_hull_meV_per_atom": 11, "magnetic_order": "antiferromagnetic"}, "notes_on_the_results": {"notes": ["The remaining notes are on the crystal's structure and ground state.", "The crystal lies 11 meV per atom above another structure of this formula, one from the Materials Project in space group P2/c."]}, "run_times": {"this_property": ["HSE06 single point (12 atoms, 16 k-points, spin-polarised): 17 s on 16 vCPUs (AMD EPYC).", "HSE06 DFPT permittivity and Born charges with their ground state (12 atoms, 16 k-points, spin-polarised): 7.0 min on 16 vCPUs (AMD EPYC).", "Together these used 2.0 vCPU-hours."]}}